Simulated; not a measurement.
{"formula": "PbS", "space_group": "Pnma", "property": "Raman spectrum", "method": {"name": "harmonic modes at Γ, from force constants by displacements in r²SCAN+rVV10, and Born charges and Raman tensors by perturbation theory in r²SCAN, with Placzek's formula for a powder's areas at 532 nm and 300 K, off resonance", "program": "The DFT code, with our own scripts for the modes, their symmetries and their areas", "known_error": "In our tests on 40 insulators, half of 110 measured Raman lines were met within 1.4%, and nine in ten within 7%; the line of largest area was the one that is measured strongest in 8 of 10 crystals (whose spectra we took from memory), and no efficiency was set against a measured one."}, "notes": ["Strongest means of largest area. Widths aren't calculated, and a narrow line may stand taller.", "Only a few kinds of bond are examined in naming a mode's motion, so it may also stretch others.", "The vibrations are calculated without spin–orbit coupling, which can shift them with such heavy atoms.", "The remaining notes are on the crystal's structure and ground state.", "Without spin–orbit coupling, the gap in r²SCAN+rVV10 of a compound of Pb, Bi or Po can be far wider than the real one, as it is in PbTe and Bi₂Te₃.", "With spin–orbit coupling a gap in r²SCAN+rVV10 is usually too narrow, so it needn't be nearer the real one than the gap without."], "caution": "Some of these results are doubtful; see the notes after them.", "values": {"lines_allowed_by_symmetry": 12, "strongest_line_cm-1": 130, "strongest_line_percent_of_area": 51, "strongest_line_efficiency_1e-9_per_cm_per_sr": 37000, "total_efficiency_1e-9_per_cm_per_sr": 72000, "lines": [{"frequency_cm-1": 14, "symmetry": "Ag", "area_percent_of_strongest": null, "kinetic_energy_and_motion": "Pb 87%"}, {"frequency_cm-1": 25, "symmetry": "B3g", "area_percent_of_strongest": null, "kinetic_energy_and_motion": "Pb 85%"}, {"frequency_cm-1": 46, "symmetry": "B1g", "area_percent_of_strongest": null, "kinetic_energy_and_motion": "Pb 98%"}, {"frequency_cm-1": 49, "symmetry": "B2g", "area_percent_of_strongest": null, "kinetic_energy_and_motion": "Pb 94%"}, {"frequency_cm-1": 53, "symmetry": "B2g", "area_percent_of_strongest": "<1", "kinetic_energy_and_motion": "Pb 92%"}, {"frequency_cm-1": 64, "symmetry": "Ag", "area_percent_of_strongest": 27, "kinetic_energy_and_motion": "Pb 86%"}, {"frequency_cm-1": 106, "symmetry": "B3g", "area_percent_of_strongest": 21, "kinetic_energy_and_motion": "S 85%; stretches Pb–S"}, {"frequency_cm-1": 130, "symmetry": "Ag", "area_percent_of_strongest": 100, "kinetic_energy_and_motion": "S 77%, Pb 23%; stretches Pb–S"}, {"frequency_cm-1": 160, "symmetry": "B1g", "area_percent_of_strongest": 1, "kinetic_energy_and_motion": "S 98%; stretches Pb–S"}, {"frequency_cm-1": 174, "symmetry": "B2g", "area_percent_of_strongest": 2, "kinetic_energy_and_motion": "S 96%; stretches Pb–S"}, {"frequency_cm-1": 191, "symmetry": "Ag", "area_percent_of_strongest": 43, "kinetic_energy_and_motion": "S 95%"}, {"frequency_cm-1": 262, "symmetry": "B2g", "area_percent_of_strongest": "<1", "kinetic_energy_and_motion": "S 90%"}], "optical_modes_by_where_symmetry_allows_them": {"Raman": "4Ag + 2B1g + 4B2g + 2B3g", "infrared": "3B1u + B2u + 3B3u", "neither Raman nor infrared": "2Au"}, "mean_electronic_permittivity": 11.53}, "measured": ["Measured on PbS (Fm-3m): electronic permittivity 17 (infrared refractive index).", "Measured on PbS (Fm-3m): electronic permittivity 17.2 (298 K)."], "structure": {"cell": {"a": 11.773, "b": 4.202, "c": 4.236}, "sites": [["Pb", "4c", 0.1254, 0.25, 0.137], ["S", "4c", 0.3566, 0.25, 0.0793]], "relaxed_in": "r²SCAN+rVV10", "starting_structure": "a calculated one from the Materials Project"}, "ground_state": {"method": "r²SCAN+rVV10", "program": "dft", "energy_above_hull_meV_per_atom": 14, "magnetic_order": "none"}, "notes_on_the_results": {"notes": ["Its lines under 50 cm⁻¹ aren't counted among the strongest, in the shares or in the efficiencies. They lie close to the laser's own line, and their areas go nearly as the inverse square of an unsure frequency. As calculated, and in percent of the strongest line above 50 cm⁻¹, those areas are 73 at 14, 3 at 25, 1 at 46 and under 1 at 49 cm⁻¹.", "In the vibration at 130 cm⁻¹, with the largest move of an atom taken as 0.1 Å, the first-order changes of length include −0.08 to +0.09 Å for Pb–S (2.73 to 3.17 Å long, and changing most at 3.17).", "With a least direct gap of only 1.47 eV in r²SCAN+rVV10, the Raman strengths are rough, and in our test a gap of 1.2 eV gave ZnO the wrong strongest line. They grow fast as a gap narrows, so any error in the gap shows in them, and a laser of 2.33 eV that is near the real gap, or above it, gives other strengths, by resonance.", "The lowest frequency is too near zero to tell whether the crystal would distort, since for such a vibration a real one under 20 cm⁻¹ can't be told from an imaginary one.", "A separate calculation of its harmonic spectrum, by frozen waves, found no imaginary mode at its own wavevectors.", "The remaining notes are on the crystal's structure and ground state.", "Started from a learned potential's guess instead, DFT relaxes the crystal into another form, with space group Fm-3m and 26.22 Å³ per atom, which is 14 meV per atom lower.", "The crystal lies 14 meV per atom above another structure of this formula, a measured one (COD 9013402) in space group Fm-3m."]}, "run_times": {"this_property": ["r²SCAN+rVV10 finite-difference Γ-point phonons with their ground state (8 atoms, 120 k-points): 41 s on 16 vCPUs (AMD EPYC).", "r²SCAN DFPT permittivity and Born charges with their ground state (8 atoms, 120 k-points, further k-points of its own for the field's response): 33 s on 16 vCPUs (AMD EPYC).", "r²SCAN DFPT Raman tensors and χ⁽²⁾ with their ground state (8 atoms, 72 k-points, 484-point k-mesh for the density and further k-points of its own for the field's response): 7.5 min on 16 vCPUs (AMD EPYC).", "Together these used 2.3 vCPU-hours."]}}